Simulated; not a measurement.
{"formula": "C8H4K2O4", "space_group": "P2_1/c", "property": "Seebeck coefficient against doping and temperature", "of": {"carriers": "holes"}, "method": {"name": "Boltzmann equation at a constant relaxation time, on r²SCAN's bands with spin–orbit coupling and without rVV10", "program": "The DFT code and BoltzTraP2 26.3.1", "known_error": "In our only tests with gaps over 1 eV in r²SCAN, on three oxides and TiCoSb, whose gaps reach 2.2 eV, it fell short of all 14 measured coefficients, typically by a third. Our checks add no k-points between the lines that a note describes, so a value can occasionally be off by several times what they show, above all where many bands cross near an edge, as in a supercell."}, "notes": ["Each mass is that of one parabolic band with as many holes and the same conductivity or Seebeck coefficient.", "The values without an axis are for grains of all orientations side by side. In so low a symmetry the axes are the conductivity's principal ones, which are found anew at each doping and temperature.", "While one sign of carrier conducts, the coefficient depends on how the relaxation time changes with energy, and not on its length. The second set of values has scattering in proportion to the density of states, which in doped crystals missed measurements by more, nearly always falling short, and sometimes had the wrong sign.", "Doping only moves the Fermi level in the static crystal's bands, which is crude at 10²¹ per cm³. Phonon drag and polarons are left out, and whether the crystal can be so doped or so heated isn't calculated.", "The remaining notes are on the crystal's structure and ground state.", "The gap in r²SCAN+rVV10 is typically 20 to 30% too narrow, by our tests."], "caution": "Some of these results are doubtful; see the notes after them.", "values": {"net_doping_per_cm3": [1e+18, 1e+19, 1e+20, 1e+21], "seebeck_coefficient_microvolt_per_K": {"300 K": [746, 547, 349, 151], "600 K": [803, 605, 406, 208], "900 K": [841, 642, 444, 246]}, "seebeck_coefficient_with_scattering_by_density_of_states_microvolt_per_K": {"300 K": [716, 518, 320, 122], "600 K": [792, 593, 395, 201], "900 K": [860, 661, 463, 271]}, "seebeck_coefficient_by_axis_microvolt_per_K": {"best conducting": {"300 K": [744, 545, 347, 149], "600 K": [794, 596, 397, 197], "900 K": [820, 622, 423, 223]}, "second": {"300 K": [740, 542, 343, 144], "600 K": [787, 588, 390, 189], "900 K": [812, 614, 415, 214]}, "third": {"300 K": [786, 588, 389, 191], "600 K": [895, 696, 498, 306], "900 K": [945, 747, 548, 352]}}, "conductivity_over_relaxation_time_1e18_per_ohm_m_s": {"300 K": [0.0036, 0.036, 0.36, 3.1], "600 K": [0.0021, 0.021, 0.21, 1.9], "900 K": [0.0015, 0.015, 0.15, 1.4]}, "conductivity_over_relaxation_time_by_axis_1e18_per_ohm_m_s": {"best conducting": {"300 K": [0.0065, 0.065, 0.64, 5.6], "600 K": [0.0037, 0.037, 0.37, 3.3], "900 K": [0.0024, 0.024, 0.24, 2.2]}, "second": {"300 K": [0.0036, 0.036, 0.35, 3.1], "600 K": [0.002, 0.02, 0.19, 1.7], "900 K": [0.0012, 0.012, 0.12, 1.1]}, "third": {"300 K": [0.00073, 0.0073, 0.074, 0.73], "600 K": [0.00072, 0.0072, 0.072, 0.72], "900 K": [0.00081, 0.0081, 0.081, 0.82]}}, "fermi_level_below_the_valence_band_top_eV": {"300 K": [-0.18, -0.12, -0.06, 0.01], "600 K": [-0.4, -0.28, -0.16, -0.04], "900 K": [-0.65, -0.47, -0.29, -0.1]}, "conductivity_mass_in_electron_masses": {"300 K": [7.8, 7.8, 7.9, 9.0], "600 K": [13, 13, 13, 15], "900 K": [19, 19, 19, 20]}, "seebeck_mass_in_electron_masses": {"300 K": [7.0, 7.0, 7.0, 6.2], "600 K": [5.5, 5.5, 5.5, 5.2], "900 K": [4.9, 4.9, 4.9, 4.7]}, "highest_power_factor_over_relaxation_time_1e10_W_per_m_K2_s": {"300 K": 7.5, "600 K": 8.3, "900 K": 8.4}, "doping_at_that_power_factor_per_cm3": {"300 K": 7e+20, "600 K": 1e+21, "900 K": 1e+21}, "seebeck_coefficient_at_that_power_factor_microvolt_per_K": {"300 K": 187, "600 K": 208, "900 K": 246}, "gap_of_these_bands_eV": 3.66}, "structure": {"cell": {"a": 10.574, "b": 3.841, "c": 11.412, "beta": 114.55}, "sites": [["K", "4e", 0.1095, 0.1858, 0.1617], ["H", "4e", 0.3525, 0.7774, 0.7928], ["H", "4e", 0.4063, 0.1031, 0.6627], ["C", "4e", 0.2173, 0.714, 0.9469], ["C", "4e", 0.3635, 0.5998, 0.9748], ["C", "4e", 0.4174, 0.6543, 0.8835], ["C", "4e", 0.4476, 0.0567, 0.5916], ["O", "4e", 0.1455, 0.6646, 0.3362], ["O", "4e", 0.1745, 0.6813, 0.0344]], "relaxed_in": "r²SCAN+rVV10", "starting_structure": "a measured one from the Crystallography Open Database"}, "ground_state": {"method": "r²SCAN+rVV10", "program": "dft", "energy_above_hull_meV_per_atom": 122, "magnetic_order": "none"}, "notes_on_the_results": {"notes": ["The holes are so heavy that they may hop rather than move in bands, which the calculation assumes.", "The bands have a gap of 3.66 eV, against a gap of 3.66 eV without spin–orbit coupling.", "Within 0.3 eV of their top, the valence bands have maxima at Γ (one valley), at the zone-boundary point k = (0, 0.5, 0) (one valley, 0.06 eV lower), at the zone-boundary point k = (0, 0, 0.5) (one valley, 0.14 eV lower), at the zone-boundary point k = (0, 0, 0.5) (one valley, 0.16 eV lower) and further off at other points. Here k is in the reciprocal axes of the conventional cell. Valleys with a barrier of under 15 meV between them count as one. Where two bands cross, the interpolation can make the crossing look like a valley.", "The sums count the calculated bands' states within 1.2 eV of the band edges, with BoltzTraP2's limit on the Fermi function's argument (fd._FD_XMAX) set to 60. For the second set, our script finds the mean squared velocity at each energy in bins of 0.005 meV, on up to eight randomly shifted k-meshes.", "BoltzTraP2 interpolated the bands from 486 k-points that symmetry leaves distinct, and misses further points near the edges by about 1 meV. The crystal's lattice planes lie up to 10.4 Å apart, so each k-point near a band edge was put on a line of 16 across the zone, at right angles to those planes. As a check, the sums were repeated with lines of half as many, and with a Fourier series that is smoother from one line to the next, each time with other random shifts. That changes the given tables of Seebeck coefficients and conductivities by 4% or less, with a coefficient's size taken as at least 86 μV/K and at most 500.", "The highest power factor is sought among the dopings of 10¹⁷ to 10²¹ per cm³ that give the coefficient the carriers' own sign, and leave the Fermi level within 0.5 eV of the gap. At 600 and 900 K it is still rising at one of those limits."]}, "run_times": {"this_property": ["r²SCAN single point (36 atoms, 24 k-points): 13 s on 4 vCPUs (AMD EPYC).", "r²SCAN single point (36 atoms, 100 k-points): 12 s on 16 vCPUs (AMD EPYC).", "r²SCAN single point with band energies, 2 runs (36 atoms, 24 k-points): 9 s (bands at 24 k-points) and 13 s (bands at 71 k-points) on 16 vCPUs (AMD EPYC).", "r²SCAN+SOC single point with band energies, 2 runs (36 atoms, 24 k-points): 27 s (bands at 33 k-points) and 34 s (bands at 36 k-points) on 16 vCPUs (Intel Xeon).", "r²SCAN+SOC single point with band energies, 2 runs (36 atoms, 24 k-points): 6.0 min (bands at 230 k-points) and 7.7 min (bands at 229 k-points) on 16 vCPUs (Intel Xeon).", "BoltzTraP2, band interpolation and Boltzmann transport, 3 runs (36 atoms, 20 bands): from 19 s (246 irreducible k-points) to 26 s (486 irreducible k-points) on 4 vCPUs (AMD EPYC), summing to 67 s.", "BoltzTraP2, band interpolation and search for valleys (36 atoms, 20 bands, 33 irreducible k-points): 3 s on 4 vCPUs (Intel Xeon).", "Together these used 4.2 vCPU-hours."]}}